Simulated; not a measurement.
{"formula": "Sc2InAl5", "space_group": "Amm2", "property": "plasma frequency and Fermi velocity", "method": {"name": "r²SCAN", "program": "The DFT code and BoltzTraP2 26.3.1", "known_error": "In our tests on 28 metals, its plasma frequencies missed the measured ones by 13% in the median and were mostly too high, most of all in the magnets Fe and FeSn, at 1.7 and 2.6 times the measured."}, "notes": ["BoltzTraP2 interpolated the bands from 620 irreducible k-points. The sums over the Fermi surface are at 300 K, without spin–orbit coupling. The plasma frequency is Drude's, unscreened. All electrons are taken to have one mean free path λ, which isn't calculated. Correlations that make electrons heavier are left out."], "values": {"plasma_frequency_eV": 4.86, "rms_fermi_velocity_1e5_m_per_s": 5.96, "resistivity_times_mean_free_path_1e-16_ohm_m2": 13.0, "lowest_plasma_frequency_eV": 4.63, "highest_plasma_frequency_eV": 5.14, "resistivity_times_mean_free_path_along_best_axis_1e-16_ohm_m2": 11.9, "resistivity_times_mean_free_path_along_worst_axis_1e-16_ohm_m2": 14.2}, "structure": {"cell": {"a": 4.728, "b": 5.986, "c": 10.253}, "sites": [["Sc", "2a", 0, 0, 0], ["Sc", "2b", 0.5, 0, 0.3265], ["In", "2a", 0, 0, 0.5014], ["Al", "2b", 0.5, 0, 0.8222], ["Al", "4d", 0, 0.2346, 0.7449], ["Al", "4e", 0.5, 0.2394, 0.5892]], "relaxed_in": "r²SCAN", "starting_structure": "a calculated one from the Open Quantum Materials Database"}, "ground_state": {"method": "r²SCAN", "program": "dft", "energy_above_hull_meV_per_atom": 97, "magnetic_order": "none"}, "notes_on_the_results": {"notes": ["The plasma frequency is 5.14 eV along c, 4.79 along a and 4.63 along b, with a root mean square of 4.86. On their own k-mesh, these sums have 0.46 states per eV and atom at the Fermi level.", "The resistivity times λ is 11.9 × 10⁻¹⁶ Ω m² along c, 13.0 along a and 14.2 along b, with a harmonic mean of 13.0."]}, "run_times": {"this_property": ["r²SCAN single point with band energies (8 atoms, 300 k-points, bands at 92 k-points): 14 s on 4 vCPUs (AMD EPYC).", "r²SCAN single point with band energies, 4 runs (8 atoms, 300 k-points): from 10 s (bands at 266 k-points) to 13 s (bands at 320 k-points) on 16 vCPUs (AMD EPYC), summing to 47 s.", "BoltzTraP2, band interpolation and Boltzmann transport, 3 runs (8 atoms, 5 bands): from 6 s (92 irreducible k-points) to 8 s (620 irreducible k-points) on 4 vCPUs (Intel Xeon), summing to 22 s.", "Together these used 15 vCPU-minutes."]}}